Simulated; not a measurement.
{"formula": "Ca3Mg3InGa2", "space_group": "P-62m", "property": "orbital make-up of the electronic states", "method": {"name": "r²SCAN, with Löwdin's projections of the states", "program": "our DFT code", "known_error": "In our tests on 61 crystals, our DFT code and VASP agreed within 0.05 eV on a centre and 1 point on a share nine times in ten, but another choice of orbitals often changes a share by 10 to 60% of itself, and typically moves a centre by 0.1 eV, or by 0.3 for an early metal's d and 0.7 for a metal's p."}, "notes": ["Our DFT code projects the states on free atoms' orbitals, made orthogonal by Löwdin's method, and our own script averages over energy, so counts and shares are approximate.", "A shell's centre is the mean energy of the middle 80% of its filled states, over all its element's atoms, and its marks are the means around their 10% and 90% points. Its count includes its share of the bonds, so a formally empty shell has one too.", "Energies are from the Fermi level, and states are counted down to −17 eV. A shell may have gaps between its marks, so its centre is a mean and needn't be a level. Weight in a distant band can pull a mark far out, and the centre too.", "Densities of states are of both spins, and are converged to about 5%, except beside narrow peaks and in dips. Those at the Fermi level are averaged over about 0.1 eV, so beside a steep edge they take in its tail.", "The rest of the states lies in shells that aren't named, such as most elements' outer s, or in no orbital, as between the atoms. Most metals' empty p shells aren't projected on, so their neighbours' counts and shares take in part of that weight.", "The empty d shell of Ca is projected on for the shares, and not for the counts.", "The d shell of Ca is wide enough to take in part of the neighbours' states, so its weight at the Fermi level can be too high.", "These states are calculated without spin–orbit coupling, which would split In 5p."], "values": {"filled_shells": {"In 5s": {"electrons_per_atom": 1.6, "centre_eV": -5.63, "lower_mark_eV": -7.2, "upper_mark_eV": -2.0}, "In 5p": {"electrons_per_atom": 3.8, "centre_eV": -1.78, "lower_mark_eV": -3.7, "upper_mark_eV": -0.3}, "Ga 4s": {"electrons_per_atom": 1.6, "centre_eV": -5.8, "lower_mark_eV": -6.6, "upper_mark_eV": -3.0}, "Ga 4p": {"electrons_per_atom": 3.4, "centre_eV": -1.2, "lower_mark_eV": -3.0, "upper_mark_eV": -0.2}}, "states_at_the_fermi_level_per_eV_per_atom": 0.5, "mean_states_per_eV_per_atom_in_ranges_from_the_fermi_level": {"−1.5 to 0 eV": 0.6, "−0.3 to 0 eV": 0.64, "0 to 0.3 eV": 0.35, "0 to 1.5 eV": 0.38}, "shares_at_the_fermi_level_percent": {"Ga 4p": 44, "Ca 3d": 27, "In 5p": 18, "In 5s": 1, "Ga 4s": 1, "the rest": 9}, "states_at_the_fermi_level_per_eV_per_atom_of_its_element": {"Ca 3d": 0.41, "In 5s": 0.028, "In 5p": 0.81, "Ga 4s": 0.013, "Ga 4p": 1.0}}, "structure": {"cell": {"a": 7.941, "c": 4.158}, "sites": [["Ca", "3f", 0.4138, 0, 0], ["Mg", "3g", 0.737, 0, 0.5], ["In", "1a", 0, 0, 0], ["Ga", "2d", "1/3", "2/3", 0.5]], "relaxed_in": "r²SCAN", "starting_structure": "a calculated one from the Open Quantum Materials Database"}, "ground_state": {"method": "r²SCAN", "program": "our DFT code", "energy_above_hull_meV_per_atom": 14, "magnetic_order": "none"}, "notes_on_the_results": {"notes": ["Within 1.5 eV of the Fermi level the density of states, per eV and atom and averaged over about 0.1 eV, is highest (0.78) at −0.40 eV. It stays above half of that from −1.28 to +0.08 eV. Within 1.5 eV of the Fermi level it is lowest (0.19) at +0.65 eV."]}, "run_times": {"this_property": ["Our DFT code, r²SCAN single point with density of states, 2 runs (9 atoms, 225 k-points, 1,600-point k-mesh for the density of states): 20 to 27 s each on 16 vCPUs (AMD EPYC).", "Of these, the runs added for the analysis of the shells (methods run: r²SCAN) used 5.3 vCPU-minutes.", "Of these, the runs added for the analysis of the Fermi level (methods run: r²SCAN) used 7.2 vCPU-minutes.", "A calculation may also rest on runs that weren't added for it."]}}